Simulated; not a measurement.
{"formula": "LaY4Sc", "space_group": "C2/m", "property": "electric field gradients and quadrupole couplings", "method": {"name": "r²SCAN", "program": "dft", "known_error": "In our tests on 74 crystals, none a known magnet or with a U, 83 quadrupole couplings lay typically 10% from the measured ones, but small ones can be far off, and in four salts with nearly degenerate d orbitals Fe's Mössbauer splittings were mostly 1.6 to 3 times too large."}, "notes": ["The gradients are for atoms at rest. Vzz is the tensor's principal value of largest size. A coupling is the size of eQVzz/h, for the isotope's tabulated quadrupole moment Q (Stone, IAEA, INDC(NDS)-0833, 2021). A site's number counts its element's sites in the structure's order.", "The gradients are those of the magnetic state, whose order, uneven filling of the orbitals or slight distortion can give a site a gradient or an asymmetry that the structure's symmetry forbids. Where it makes a site's atoms differ, the largest is given. An NQR line leaves out the hyperfine field of that order, which would split it.", "The remaining notes are on the crystal's structure and ground state.", "r²SCAN can give a metal moments that are too large, or that the real one lacks, and can choose the wrong order."], "caution": "Some of these results are doubtful; see the notes after them.", "values": {"sites": {"La": {"Vzz_1e21_V_per_m2": -3.34, "asymmetry": 0.51, "isotope": "139La", "quadrupole_coupling_size_MHz": 16.6, "highest_NQR_line_MHz": 3.47}, "Y1": {"Vzz_1e21_V_per_m2": -2.57, "asymmetry": 0.41}, "Y2": {"Vzz_1e21_V_per_m2": 1.71, "asymmetry": 0.49}, "Sc": {"Vzz_1e21_V_per_m2": -1.34, "asymmetry": 0.29, "Vzz_axis": "along b", "isotope": "45Sc", "quadrupole_coupling_size_MHz": 7.15, "highest_NQR_line_MHz": 1.52}}}, "structure": {"cell": {"a": 11.331, "b": 5.13, "c": 7.154, "beta": 108.86}, "sites": [["La", "2a", 0, 0, 0], ["Y", "4i", 0.3346, 0, 0.6644], ["Y", "4i", 0.3365, 0, 0.1707], ["Sc", "2c", 0, 0, 0.5]], "relaxed_in": "r²SCAN", "starting_structure": "a calculated one from the Alexandria database"}, "ground_state": {"method": "r²SCAN", "program": "dft", "energy_above_hull_meV_per_atom": 80, "magnetic_order": "antiferromagnetic"}, "notes_on_the_results": {"notes": ["At La, Y1 and Y2, a coarser mesh of k-points may change the gradient by up to a quarter, or by 0.04 × 10²¹ V/m² where it is small."]}, "run_times": {"this_property": ["r²SCAN single point with electric field gradients, 2 runs (12 atoms, spin-polarised): 68 s (240 k-points) and 2.0 min (525 k-points) on 16 vCPUs (AMD EPYC)."]}}